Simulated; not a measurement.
{"formula": "BaHf(BO3)2", "space_group": "R-3", "property": "dielectric response", "method": {"name": "r²SCAN perturbation theory, at 0 K", "program": "dft", "known_error": "In our tests against measurements, in r²SCAN, electronic permittivities under 5, in transition metals' compounds, were typically 10% off (4 crystals), and static ones under 20 were 4% off (85, mostly measured at room temperature)."}, "notes": ["The indices and the reflectance, at normal incidence, hold well below the gap and above the vibrations, and the polarisability is by Clausius and Mossotti's relation. A single permittivity is a mean over directions, and the single index and the reflectance follow from the mean electronic permittivity. The principal indices are listed lowest first, and the birefringence is their spread.", "Tensors have x along a and y in the plane of a and b, and a Born tensor is that of the atom at its site's listed position, with a row for each direction of the field.", "The listed frequencies are harmonic, at Γ and transverse, with each degenerate set given once. Stability away from Γ wasn't calculated.", "The values leave out spin–orbit coupling.", "The remaining notes are on the crystal's structure and ground state.", "The gap in r²SCAN is typically 20 to 30% too narrow, by our tests."], "values": {"static_permittivity": 12.7, "electronic_permittivity": 3.19, "ionic_permittivity": 9.56, "refractive_index": 1.79, "principal_refractive_indices": [1.698, 1.83, 1.83], "birefringence": 0.133, "reflectance_below_the_gap": 0.08, "electronic_polarisability_Å3_per_formula_unit": 13.1, "static_permittivity_tensor": [[12.4, 0, 0], [0, 12.4, 0], [0, 0, 13.5]], "electronic_permittivity_tensor": [[3.35, 0, 0], [0, 3.35, 0], [0, 0, 2.88]], "born_charges_e": [{"site": "Ba", "mean": 2.76, "tensor": [[2.69, -0.02, 0], [0.02, 2.69, 0], [0, 0, 2.89]]}, {"site": "Hf", "mean": 5.13, "tensor": [[5.37, -0.27, 0], [0.27, 5.37, 0], [0, 0, 4.65]]}, {"site": "B", "mean": 2.38, "tensor": [[3.27, 0.15, 0], [-0.15, 3.27, 0], [0, 0, 0.6]]}, {"site": "O", "mean": -2.11, "tensor": [[-2.78, -0.76, -0.71], [-0.76, -2.08, -0.14], [-0.52, -0.02, -1.46]]}], "infrared_active_frequencies_cm-1": [76, 88, 188, 205, 290, 294, 611, 722, 998, 1238], "permittivity_that_each_adds": [2.63, 1.88, 0.04, 1.11, 0.76, 2.39, 0.04, 0.09, 0.02, 0.6], "other_optical_frequencies_cm-1": [139, 150, 384, 385, 632, 744, 1031, 1263], "highest_polar_longitudinal_frequency_cm-1": 1406}, "structure": {"cell": {"a": 5.163, "c": 16.93}, "sites": [["Ba", "3a", 0, 0, 0], ["Hf", "3b", 0, 0, 0.5], ["B", "6c", 0, 0, 0.2377], ["O", "18f", 0.0333, 0.4618, 0.9061]], "relaxed_in": "r²SCAN", "starting_structure": "a calculated one from the Alexandria database"}, "ground_state": {"method": "r²SCAN", "program": "dft", "energy_above_hull_meV_per_atom": 0, "magnetic_order": "none"}, "notes_on_the_results": {"notes": ["Of the 9.56 that the ions add to the mean permittivity, 2.63 comes from the vibration at 76 cm⁻¹ (kinetic energy 51% Ba and 40% O), 2.39 from that at 294 cm⁻¹ (80% O and 17% Hf) and 1.88 from that at 88 cm⁻¹ (66% Ba, 21% Hf and 11% O). The polar vibrations' mean frequency, weighted by what each adds and taken over inverse squares, is 112 cm⁻¹.", "The lowest optical vibration's kinetic energy is 51% Ba and 40% O, and the highest one's 74% B and 26% O.", "The structure's symmetry forbids piezoelectricity."]}, "run_times": {"this_property": ["r²SCAN DFPT Γ-point phonons, permittivity and Born charges with their ground state (10 atoms, 81 k-points, further k-points of its own for the field's response): 21 s on 16 vCPUs (Intel Xeon)."]}}